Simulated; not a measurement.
{"film": "amorphous In₂O₃", "defect": "an oxygen vacancy", "method": "Plane-wave PAW DFT in VASP 6.6.1, with the potentials In_d, Ga_d_GW, Zn, O and H, at 450 eV, in a periodic amorphous cell of about 72 metal atoms, made self-consistent at the one k-point (¼, ¼, ¼). Each run begins with a rough one in PBEsol, which in a charged cell gives a BRMIX warning, as it starts from neutral atoms. Every run is a single point at a structure that r²SCAN relaxed in our DFT code, in a cell that a learned potential had quenched. A defect's structure is a minimum from a search about one site. It needn't be the lowest there, nor its charge the stable one. The cell has one defect for about 100 O, and a uniform background cancels any charge. Its O are matched to the perfect film's by the least movement, which also names any vacant site, and a distance from the defect is from the nearest of that site and its H. r²SCAN and LAK are meta-GGAs, and HSE06 is a screened hybrid. A quadrupole coupling, as NMR sees it, is C_Q = eQV_zz/h, where V_zz is the largest principal value in size of the electric field gradient at the nucleus, with the atoms at rest and no spin. η is that tensor's asymmetry, from 0 to 1, and near 1 the sign of C_Q means little. Q is 2.85783 for ²H, −25.58 for ¹⁷O, 772 for ¹¹⁵In, 107 for ⁷¹Ga and 122 for ⁶⁷Zn, in mb (Pyykkö, Mol. Phys. 116, 1328, 2018), the last good to 8%. The cores are frozen, so their polarisation is left out. The atoms described are any H, any hydroxyl's O, the nearest metal to any H on metal and, where electrons are trapped, the nearby metal or pair of metals whose spheres gain most s electrons in r²SCAN. Beside an H, those must also match the metals that hold the electrons in our DFT code. If that leaves no O or no metal, the most changed one is added, which is that within 4 Å whose 1s level the defect moves most, up or down. In, Ga and Zn count as bonded to O within 2.65, 2.35 and 2.5 Å, and to H within 2.45, 2.2 and 2.25, and H to O within 1.3.", "film's_making": "The film is modelled by 7 cubic, periodic and stoichiometric cells of 180 atoms, with no surface and no hydrogen of their own. A learned potential cooled each from a melt, at 30 K/ps from 1,900 to 700 K, at no pressure. Most compositions were cooled more slowly, but those like this one then tend to crystallise. 5 more of this film's cells were dropped for beginning to crystallise. r²SCAN relaxed the cells to zero pressure, though a cube keeps a shear stress of about 1 GPa, and aged them: it put a vacancy (neutral, and +2) or a proton at each O, or a hydride beside each metal atom, relaxed, undid that and relaxed again, and kept any form that was over 0.04 eV lower with no O–O or metal–metal bond. A wider search can still find lower ones. A sputtered or ALD film isn't made so, and its structure may differ.", "known_errors": "Against PySCF's r²SCAN with all electrons in 11 small molecules, the gradients at In, Ga and Zn were on average 10 to 12% too small with the usual potentials, and 2 to 4% with semicore ones, which free the next s and p shells. With either they were about 4% too small at O, and 3% too large at H. In four cells of amorphous InGaZnO₄, semicore potentials raised In's by 10%, Ga's by 9% and Zn's by 4%. No value here is corrected for that. In five defects' cells with the usual potentials, a cutoff of 600 eV or four k-points moved an element's in r²SCAN by under 1% on average. No larger cell was tried, and no second code has repeated a film.", "lab_check": "Against seven measured couplings of Zn, Ga and O in crystalline oxides and hydroxides, r²SCAN's median miss was 20%, which misses our bar of 15%, LAK's 20% and HSE06's 18%. r²SCAN's were 20 to 26% too small at three Ga, 43% at the one Zn, and up to 17% too large at three O. With semicore potentials, which we tried afterwards, its median miss was 18%. We found none at In or H, or in a film.", "series": "Quadrupole couplings: oxygen vacancies in amorphous In₂O₃", "cell": {"name": "cell 7, site 78", "atoms_with_no_defect": "In72 O108", "side_Å": 13.59, "film's_density_g/cm³": 6.77}, "charge": "+2", "metals_about_the_vacant_site_in_the_perfect_film": "In4", "atoms_within_4_Å_of_the_defect_or_described_below,_by_their_numbers_in_this_cell,_xyz_in_Å": "the vacant site: 0.00 0.00 0.00; O 96: 0.07 -0.34 -1.87; In 44: -0.93 -1.91 -1.00; In 68: 1.48 0.60 1.90; In 3: 1.68 0.91 -1.64; O 153: -0.40 0.10 2.65; O 126: -0.47 -2.47 1.03; In 21: -2.16 -0.25 1.64; O 159: 2.27 1.53 0.17; O 119: -2.80 -1.00 -0.17; O 72: 0.44 2.76 1.73; O 140: -2.81 1.68 0.94; O 160: 0.63 2.37 -2.63; O 108: 3.13 -0.78 1.62; O 133: -2.45 1.25 -2.41; In 19: -0.71 0.81 -3.50; O 74: 0.50 -3.58 -1.27; In 67: -3.69 0.90 -0.86", "nuclei": [{"nucleus": "¹⁷O of atom 159", "is": "the most changed O within 4 Å", "neighbours_(and_how_many_O_each_metal_has)": "In at 2.00 Å (4 O), In at 2.13 Å (6 O), In at 2.14 Å (6 O)", "from_the_defect_Å": 2.74, "in_the_perfect_film": "In at 2.03 Å (5 O), In at 2.07 Å (6 O), In at 2.17 Å (6 O)", "moved_from_there_Å": 0.29, "in_the_perfect_film_in_r²SCAN": {"C_Q_MHz": -3.28, "η": 0.95}, "C_Q_MHz": {"r²SCAN": 5.75, "LAK": 5.33, "HSE06": 6.01}, "η": {"r²SCAN": 0.36, "LAK": 0.35, "HSE06": 0.38}}, {"nucleus": "¹¹⁵In of atom 68", "is": "the most changed metal within 4 Å", "neighbours": "O at 2.09, 2.13, 2.13, 2.16, 2.41 and 2.62 Å; nearest metal In at 3.06 Å", "from_the_defect_Å": 2.49, "in_the_perfect_film": "O at 2.14, 2.17, 2.18, 2.18, 2.20 and 2.38 Å; nearest metal In at 3.11 Å", "moved_from_there_Å": 0.34, "in_the_perfect_film_in_r²SCAN": {"C_Q_MHz": 137, "η": 0.71}, "C_Q_MHz": {"r²SCAN": -173, "LAK": -172, "HSE06": -182}, "η": {"r²SCAN": 0.24, "LAK": 0.24, "HSE06": 0.24}}], "other_atoms_within_4_Å": {"columns": "the atom (and its neighbours), its distance from the defect in Å, C_Q in MHz in the perfect film in r²SCAN, the same here in r²SCAN, LAK and HSE06, and η here in r²SCAN", "rows": ["O 96 (In3, was In4) 1.90 2.36 5.60 5.12 5.93 0.35", "In 44 (5 O, was 6 O) 2.34 -238 -149 -148 -160 0.35", "In 3 (4 O, was 5 O) 2.51 -194 -186 -185 -198 0.55", "O 153 (In4) 2.68 -1.60 2.93 2.81 3.03 0.89", "O 126 (In4, was In3) 2.72 1.96 -2.31 -2.16 -2.44 0.50", "In 21 (5 O, was 6 O) 2.72 -282 -249 -246 -263 0.97", "O 119 (In4) 2.98 -1.29 1.88 1.79 1.99 0.41", "O 72 (In4) 3.28 3.41 -3.07 -2.98 3.21 1.00", "O 140 (In4) 3.41 2.36 1.93 1.89 1.96 0.44", "O 160 (In3) 3.60 3.74 4.02 3.61 4.31 0.62", "O 108 (In4) 3.61 2.11 2.96 2.86 3.04 0.72", "O 133 (In3) 3.65 5.03 4.93 4.48 5.24 0.33", "In 19 (6 O) 3.66 -162 161 159 168 0.36", "O 74 (In4) 3.84 -2.72 2.98 2.74 3.17 0.66", "In 67 (5 O) 3.89 -168 -226 -224 -239 0.26"]}, "run_times": ["r²SCAN ground state, with core levels and field gradients, in VASP, 2 runs (179 to 180 atoms): 506 to 710 s each on 16 vCPUs (AMD EPYC, Intel Xeon).", "LAK ground state, with core levels and field gradients, in VASP (179 atoms): 590 s on 16 vCPUs (Intel Xeon).", "HSE06 ground state, with core levels and field gradients, in VASP (179 atoms): 2,726 s on 16 vCPUs (AMD EPYC)."]}